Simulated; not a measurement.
{"formula": "C12H12HoNaO12", "space_group": "C222_1", "property": "orbital make-up of the electronic states", "method": {"name": "r²SCAN+rVV10, with Löwdin's projections of the states", "program": "our DFT code", "known_error": "In our tests on 61 crystals, our DFT code and VASP agreed within 0.05 eV on a centre and 1 point on a share nine times in ten, but another choice of orbitals often changes a share by 10 to 60% of itself, and typically moves a centre by 0.1 eV, or by 0.3 for an early metal's d and 0.7 for a metal's p."}, "notes": ["Our DFT code projects the states on free atoms' orbitals, made orthogonal by Löwdin's method, and our own script averages over energy, so counts and shares are approximate.", "A shell's centre is the mean energy of the middle 80% of its filled states, over all its element's atoms, and its marks are the means around their 10% and 90% points. Its count includes its share of the bonds, so a formally empty shell has one too.", "What a shell has below the lowest energy that is counted, as in the 2s bands of N, O and F, is left out, so its count can be short.", "Energies are from the valence-band top, and states are counted down to −12 eV. A shell may have gaps between its marks, so its centre is a mean and needn't be a level. Weight in a distant band can pull a mark far out, and the centre too.", "The shares of the highest filled and the lowest empty state are means over any states that are degenerate with them. Those within 0.3 eV can differ, since a flatter band nearby can outweigh that state.", "The rest of the states lies in shells that aren't named, such as most elements' outer s, or in no orbital, as between the atoms. Most metals' empty p shells aren't projected on, so their neighbours' counts and shares take in part of that weight.", "The d shell of Ho is wide enough to take in part of the neighbours' states, so its weight in the filled states can be too high.", "The remaining notes are on the crystal's structure and ground state.", "Ho is calculated as trivalent, with its 4f electrons held in the core, so their moment and levels are left out. Its PAW file is pslibrary's, regenerated with an added f projector that was set by agreement with VASP.", "The gap in r²SCAN+rVV10 is usually too narrow, but the 4f levels that are left out, above all Pr's and Tb's, can really lie inside a wide gap, and make the real one narrower still."], "structure": {"cell": {"a": 6.774, "b": 30.247, "c": 7.364}, "sites": [["Na", "4b", 0, 0.1421, 0.25], ["Ho", "4b", 0, 0.6957, 0.25], ["H", "8c", 0.1204, 0.1037, 0.5957], ["H", "8c", 0.1101, 0.3499, 0.3855], ["H", "8c", 0.1081, 0.0983, 0.912], ["H", "8c", 0.2232, 0.2919, 0.2287], ["H", "8c", 0.1841, 0.0302, 0.7612], ["H", "8c", 0.1841, 0.0521, 0.2433], ["C", "4b", 0, 0.4155, 0.25], ["C", "4b", 0, 0.4648, 0.25], ["C", "4b", 0, 0.5567, 0.25], ["C", "4b", 0, 0.6056, 0.25], ["C", "8c", 0.0918, 0.2869, 0.3124], ["C", "8c", 0.1093, 0.2434, 0.4128], ["C", "8c", 0.1787, 0.4663, 0.7458], ["C", "8c", 0.1783, 0.488, 0.2561], ["O", "8c", 0.0098, 0.1007, 0.5134], ["O", "8c", 0.0439, 0.242, 0.5714], ["O", "8c", 0.0769, 0.3209, 0.445], ["O", "8c", 0.1595, 0.3952, 0.2847], ["O", "8c", 0.1617, 0.3732, 0.7556], ["O", "8c", 0.1848, 0.2108, 0.331]], "relaxed_in": "r²SCAN+rVV10", "starting_structure": "a measured one from the Crystallography Open Database"}, "values": {"filled_shells": {"Ho 5d": {"electrons_per_atom": 1.2, "centre_eV": -4.21, "lower_mark_eV": -8.0, "upper_mark_eV": -1.3}, "H 1s": {"electrons_per_atom": 0.5, "centre_eV": -5.9, "lower_mark_eV": -9.1, "upper_mark_eV": -2.4}, "C 2p": {"electrons_per_atom": 2.4, "centre_eV": -4.96, "lower_mark_eV": -9.3, "upper_mark_eV": -0.8}, "O 2p": {"electrons_per_atom": 4.8, "centre_eV": -3.47, "lower_mark_eV": -7.5, "upper_mark_eV": -1.0}}, "shares_within_0.3_eV_of_the_valence_band_top_percent": {"C 2p": 98, "O 2p": 2}, "shares_within_0.3_eV_of_the_conduction_band_bottom_percent": {"C 2p": 73, "O 2p": 21, "H 1s": 1, "Ho 5d": 1, "the rest": 4}, "shares_of_the_highest_filled_state_percent": {"C 2p": 99, "O 2p": 1}, "shares_of_the_lowest_empty_state_percent": {"C 2p": 73, "O 2p": 20, "H 1s": 2, "Ho 5d": 1, "the rest": 4}}, "ground_state": {"method": "r²SCAN+rVV10", "program": "our DFT code", "energy_above_hull_meV_per_atom": 132, "magnetic_order_without_4f_moments": "none"}, "run_times": {"this_property": ["Our DFT code, r²SCAN+rVV10 single point with density of states (76 atoms, 4×4×4 k-mesh, 648-point k-mesh for the density of states): 9.2 min on 16 vCPUs (AMD EPYC)."]}}